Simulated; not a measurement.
{"formula": "TiV3O8", "space_group": "P1", "property": "dielectric response", "method": {"name": "r²SCAN+U (U = 1.4 eV on Ti and 1 eV on V) finite displacements for the vibrations and the Born charges, by forces and Berry phases, and HSE06 perturbation theory for the electronic permittivity, at 0 K, in its magnetic order", "program": "dft", "known_error": "In our tests of this method on magnetic insulators in which HSE06 gave a value, most of them with a U, the electronic permittivity was typically 5% from the measured one (12 crystals, whose mean errors reached 10%), and the static one typically 7% (15, many measured at room temperature, whose mean errors reached 21%)."}, "notes": ["Perturbation theory here doesn't take r²SCAN with spin, so the electronic permittivity is HSE06's, on the same structure.", "The indices and the reflectance, at normal incidence, hold well below the gap and above the vibrations, and the polarisability is by Clausius and Mossotti's relation. A single permittivity is a mean over directions, and the single index and the reflectance follow from the mean electronic permittivity. The principal indices are listed lowest first, and the birefringence is their spread.", "Tensors have x along a and y in the plane of a and b, and a Born tensor is that of the atom at its site's listed position, with a row for each direction of the field. An element's sites are numbered in the structure's order.", "The listed frequencies are harmonic, at Γ and transverse, with each degenerate set given once. Stability away from Γ wasn't calculated.", "The static permittivity is for a cell that keeps its shape, so it leaves out any part from a piezoelectric strain.", "The remaining notes are on the crystal's structure and ground state.", "r²SCAN+U can choose the wrong magnetic order, or give one to a crystal that really has none.", "A U can give moments to a compound with one d electron that really has none, as it does the metal SrVO₃, and VO₂, whose ions really pair.", "With a U, an order of the d orbitals can distort a crystal far more than it really does."], "caution": "Some of these results are doubtful; see the notes after them.", "values": {"static_permittivity": 18.6, "electronic_permittivity": 5.33, "ionic_permittivity": 13.2, "refractive_index": 2.31, "principal_refractive_indices": [2.168, 2.348, 2.401], "birefringence": 0.233, "reflectance_below_the_gap": 0.156, "electronic_polarisability_Å3_per_formula_unit": 19.6, "static_permittivity_tensor": [[19.5, 7.3, 0.2], [7.3, 19.6, -0.5], [0.2, -0.5, 16.6]], "electronic_permittivity_tensor": [[5.26, 0.5, 0.08], [0.5, 5.15, 0.07], [0.08, 0.07, 5.57]], "born_charges_e": [{"site": "Ti", "mean": 5.38, "tensor": [[5.05, 0.76, -0.18], [-0.02, 5.35, -0.52], [0, -0.59, 5.75]]}, {"site": "V1", "mean": 4.22, "tensor": [[4.5, 0.49, 0.07], [0.05, 3.66, 0.12], [0.1, -0.35, 4.51]]}, {"site": "V2", "mean": 5.2, "tensor": [[6.03, 0.48, 0.5], [1.24, 4.72, 0.78], [0.65, 0.45, 4.84]]}, {"site": "V3", "mean": 5.35, "tensor": [[5.98, 0.76, 0.09], [2.27, 4.9, 0.5], [0.16, 0.8, 5.18]]}, {"site": "O1", "mean": -2.67, "tensor": [[-3.95, -0.16, 0], [-0.29, -2.24, -0.2], [-0.17, 0.03, -1.82]]}, {"site": "O2", "mean": -2.7, "tensor": [[-4.96, -0.63, -0.17], [-1.0, -2.07, -0.24], [-0.49, -0.07, -1.07]]}, {"site": "O3", "mean": -2.87, "tensor": [[-4.83, -0.84, -0.02], [-1.48, -2.85, -0.17], [-0.16, -0.22, -0.92]]}, {"site": "O4", "mean": -2.82, "tensor": [[-4.17, -0.1, 0.09], [0.06, -2.51, -0.09], [0.01, -0.04, -1.79]]}, {"site": "O5", "mean": -1.88, "tensor": [[-0.89, -0.08, -0.06], [-0.05, -0.72, 0.15], [0.13, -0.25, -4.01]]}, {"site": "O6", "mean": -2.15, "tensor": [[-0.86, -0.13, -0.34], [-0.48, -2.75, -0.67], [-0.35, -0.19, -2.83]]}, {"site": "O7", "mean": -2.72, "tensor": [[-0.96, -0.44, -0.02], [-0.3, -4.65, 0.51], [-0.16, 0.57, -2.54]]}, {"site": "O8", "mean": -2.36, "tensor": [[-0.94, -0.11, 0.04], [0.01, -0.84, -0.16], [0.28, -0.15, -5.3]]}], "infrared_active_frequencies_cm-1": [149, 164, 174, 193, 203, 209, 247, 258, 262, 270, 284, 297, 309, 326, 334, 355, 357, 390, 411, 445, 448, 465, 475, 500, 514, 527, 577, 640, 659, 678, 720, 851, 892], "permittivity_that_each_adds": [0.12, 0.03, 0.03, 0.05, 1.16, 0.1, 0.14, 0.86, 0.18, 0.99, 0.31, 0.63, 0.62, 0.81, 0.3, 0.48, 0.01, 0.65, 0.03, 0.57, 0.41, 1.11, 0.35, 0.44, 0.95, 0.83, 0.08, 0.17, 0.24, 0.09, 0.14, 0.26, 0.1], "other_optical_frequencies_cm-1": [], "highest_polar_longitudinal_frequency_cm-1": 983}, "structure": {"cell": {"a": 3.714, "b": 6.357, "c": 6.435, "alpha": 106.58, "beta": 90.34, "gamma": 106.38}, "sites": [["Ti", "1a", 0, 0, 0], ["V", "1a", 0.6229, 0.2362, 0.4536], ["V", "1a", 0.6591, 0.4167, 0.0373], ["V", "1a", 0.9659, 0.826, 0.4168], ["O", "1a", 0.0811, 0.1506, 0.379], ["O", "1a", 0.177, 0.3559, 0.0197], ["O", "1a", 0.459, 0.8956, 0.4206], ["O", "1a", 0.5468, 0.0936, 0.0658], ["O", "1a", 0.6798, 0.35, 0.7205], ["O", "1a", 0.7619, 0.5063, 0.3513], ["O", "1a", 0.8705, 0.7329, 0.0925], ["O", "1a", 0.9458, 0.8861, 0.72]], "relaxed_in": "r²SCAN+U (U = 1.4 eV on Ti and 1 eV on V)", "starting_structure": "a calculated one from the Materials Project"}, "ground_state": {"method": "r²SCAN+U", "program": "dft", "energy_above_hull_meV_per_atom": 22, "magnetic_order": "ferromagnetic", "kind_of_order_is_decided_in_this_method": false}, "notes_on_the_results": {"notes": ["Of the 13.2 that the ions add to the mean permittivity, 1.16 comes from the vibration at 203 cm⁻¹ (kinetic energy 59% V, 21% O and 20% Ti) and 1.11 from that at 465 cm⁻¹ (89% O). The lowest vibration that adds 0.1 or more is at 149 cm⁻¹ (69% V, 16% O and 15% Ti), and adds 0.12. The polar vibrations' mean frequency, weighted by what each adds and taken over inverse squares, is 321 cm⁻¹.", "The lowest optical vibration's kinetic energy is 69% V, 16% O and 15% Ti, and the highest one's 79% O and 21% V.", "Where the gap without exact exchange is narrow or closed, as it is here, HSE06's electronic permittivity can be far off.", "For comparison, the crystal was relaxed again and calculated wholly in PBEsol, with a U of 2.4 eV on V. Its volume there is 0.8% smaller. Its gap on the k-mesh is then 0.35 eV. That gives a mean electronic permittivity of 7.66 and a static one of 21.4, with the lowest vibration at 144 cm⁻¹. That relaxation, and any run in PBEsol with phonons or Berry phases, count in this record's times, but not in its values.", "The remaining notes are on the crystal's structure and ground state.", "The crystal's relaxation began in space group Cm with 12 atoms in the primitive cell, and didn't keep that symmetry.", "The magnetic order is undecided, since the lowest states are too close to rank with confidence.", "The gap depends on the order: in r²SCAN+U and on the same k-points, another state, with opposed spins and no net moment, has a gap that is 0.24 eV wider."]}, "run_times": {"this_property": ["r²SCAN+U finite-difference Γ-point phonons with their ground state (12 atoms, 180 k-points, spin-polarised): 9.8 min on 16 vCPUs (AMD EPYC).", "r²SCAN+U single point with Berry-phase polarisation, 73 runs (12 atoms, 360 k-points, spin-polarised): 21 to 97 s each on 16 vCPUs, summing to 48 min.", "HSE06 single point (12 atoms, 72 k-points, spin-polarised): 5.2 min on 16 vCPUs (Intel Xeon).", "HSE06 DFPT permittivity and Born charges with their ground state (12 atoms, 72 k-points, further k-points of its own for the field's response, spin-polarised): 7.9 min on 32 vCPUs (Intel Xeon).", "PBEsol+U single point, 4 runs (12 atoms, spin-polarised): from 7 s (45 k-points, light settings) to 20 s (72 k-points) on 4 vCPUs (AMD EPYC), summing to 52 s.", "PBEsol+U single point, 2 runs (12 atoms, spin-polarised): 19 s (300 k-points) and 27 s (360 k-points) on 16 vCPUs (AMD EPYC).", "PBEsol+U search for the lowest filling of the orbitals, 2 runs (12 atoms, 16 k-points, spin-polarised, light settings): 7 to 20 s each on 4 vCPUs (AMD EPYC).", "PBEsol+U relaxation (12 atoms, 128 k-points, spin-polarised, 8 steps): 29 s on 16 vCPUs (AMD EPYC).", "PBEsol+U single point with band energies, 3 runs (12 atoms, 300 k-points, spin-polarised): from 21 s (bands at 30 k-points) to 45 s (bands at 532 k-points) on 16 vCPUs (AMD EPYC), summing to 88 s.", "PBEsol+U DFPT Γ-point phonons, permittivity and Born charges with their ground state (12 atoms, 180 k-points, further k-points of its own for the field's response, spin-polarised): 1.9 min on 16 vCPUs (AMD EPYC).", "Together these used 22 vCPU-hours."]}}